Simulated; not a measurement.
{"material": "amorphous Hf₆₀Si₃₅Mg₅ oxide", "family": "amorphous high-κ oxides", "design": {"base": "Hf", "second": "Si", "second_percent": 35, "third": "Mg", "third_percent": 5, "fourth": null, "fourth_percent": 0, "nitrogen": 0}, "nominal_atomic_percent": {"Hf": 20.34, "Mg": 1.69, "O": 66.1, "Si": 11.86}, "method": "One cell of this glass, which learned potentials quenched from the melt and DFT then relaxed. One cell's values scatter about the glass's. Springs kept the hot anions from pairing. So fast a quench leaves more disorder than a real glass has, and the composition may really crystallise or unmix. VASP then calculated the cells in r²SCAN+rVV10 at one k-point, without spin. A cell counts as relaxed if no force is over 0.15 eV/Å. A learned potential proposes how the ions follow a strain or a field, and directions in which it slides are pinned. That can leave one cell's modulus a fifth too high. The moduli are Voigt's averages, an upper bound. Neighbours are counted within 1.32 times the cation's usual distance to its three nearest anions, and their means are over the cations. The mean bond length averages each kind of bond's median. The formation energy is from the elements' crystals and molecules, whose runs had their own cutoff and k-meshes, with no correction. The electrons' responses are plain r²SCAN's. The spectrum is of independent electrons on a finer mesh, with the empty bands raised by HSE06's shift. Tauc's line is fitted where α is 30,000 to 200,000 per cm, and no gap is given where it ends well below the cells' lowest transitions. The index is at 633 nm, from ε∞ in a finite field, with that spectrum's dispersion.", "check_against_measurements": {"summary": "Against measurements on dense films and bulk glasses of oxides and oxynitrides, this method's mean error, and its root-mean-square error in a change, were: density 1% low and 5% (45 cases); Young's modulus 18% low and 21% (29 cases); index 1% high and 3% (34 cases); dielectric constant κ 3% low and 37% (76 cases); Tauc gap 13% low and 23% (31 cases, and 1 with no value). Over amorphous materials of all sorts, they were 1% high and 2% for 50 bond lengths, and 1% high and 13% for 53 coordination numbers. No formation energy or thermal conductivity was compared.", "properties": {"density": {"bar": "met", "least_change_taken_as_resolved": "12%"}, "Young's modulus": {"bar": "missed, with an error in a change of 21% (23% among films), against a bar of 11% and 64% for predicting no change", "least_change_taken_as_resolved": "26%"}, "refractive index": {"bar": "missed, with an error in a change of 4.1% among films, against a bar of 3.5% and 19% for predicting no change", "least_change_taken_as_resolved": "7%"}, "dielectric constant κ": {"bar": "missed, with an error in a change of 37% (45% among films), against a bar of 15% and 90% for predicting no change", "least_change_taken_as_resolved": "57%"}, "Tauc gap": {"bar": "missed, with an error in a change of 23%, against a bar of 9% and 39% for predicting no change", "least_change_taken_as_resolved": "26%"}, "mean bond length": {"bar": "missed, with an error in a change of 2.7% among films, against a bar of 2% and 22% for predicting no change", "least_change_taken_as_resolved": "4%"}, "mean coordination number": {"bar": "missed, with an error in a change of 13% (15% among films), against a bar of 10% and 69% for predicting no change", "least_change_taken_as_resolved": "17%"}}}, "atoms_in_the_cell": {"Hf": 20, "Mg": 2, "O": 66, "Si": 12}, "density_g_per_cm3": 6.42, "youngs_modulus_gpa": 115.702, "mean_coordination": 5.294, "mean_bond_length_angstrom": 1.975, "formation_energy_ev_per_atom": -3.379, "bulk_modulus_gpa": 94.59, "shear_modulus_gpa": 44.633, "failures": [], "structure_from_the_learned_potential": {"cubic_cell_side_angstrom": 10.929, "positions_angstrom": {"Hf": [[0.237, 4.217, 3.552], [9.398, 7.777, 4.169], [8.811, 1.961, 1.906], [1.514, 10.716, 7.882], [5.253, 10.793, 1.966], [6.603, 6.948, 6.509], [6.988, 5.109, 0.141], [1.194, 1.044, 1.868], [7.416, 4.858, 3.545], [2.19, 2.21, 5.199], [3.753, 5.207, 4.772], [10.203, 9.318, 1.385], [4.52, 9.593, 8.839], [1.968, 7.572, 8.235], [1.442, 7.072, 2.591], [7.724, 8.299, 9.137], [4.332, 2.151, 7.448], [2.83, 9.542, 0.362], [6.454, 1.727, 4.765], [9.75, 4.913, 8.701]], "Mg": [[1.502, 2.604, 9.297], [8.701, 0.359, 6.727]], "O": [[0.408, 8.891, 8.207], [6.227, 2.855, 7.384], [0.271, 7.403, 0.819], [8.553, 8.186, 2.069], [10.677, 10.627, 6.563], [9.195, 4.078, 4.26], [8.885, 1.141, 10.693], [10.095, 0.289, 2.013], [6.884, 0.103, 6.041], [4.956, 4.632, 3.255], [4.78, 10.048, 10.828], [8.735, 9.375, 7.63], [5.426, 5.289, 9.746], [8.114, 6.643, 8.005], [7.176, 10.194, 9.67], [6.482, 1.84, 9.769], [9.306, 4.259, 6.918], [3.06, 3.974, 6.49], [0.958, 10.25, 0.702], [2.174, 3.932, 4.159], [2.57, 10.728, 9.509], [1.312, 4.973, 1.875], [6.626, 3.688, 4.825], [6.968, 0.617, 1.119], [0.91, 4.136, 8.147], [0.162, 3.0, 5.375], [5.79, 10.641, 3.917], [3.143, 8.143, 9.739], [5.089, 5.862, 6.096], [6.823, 6.219, 2.03], [9.492, 8.501, 10.378], [0.088, 8.649, 3.085], [7.825, 6.49, 4.76], [2.726, 6.625, 4.022], [3.619, 3.221, 9.097], [2.863, 9.18, 7.383], [4.269, 1.955, 5.42], [3.23, 0.151, 1.728], [2.999, 4.907, 0.017], [9.148, 5.839, 10.588], [6.975, 7.384, 10.867], [10.273, 7.97, 5.926], [0.165, 6.523, 9.205], [3.276, 3.115, 1.947], [8.228, 9.373, 4.53], [3.088, 5.664, 8.537], [5.979, 8.504, 5.52], [0.171, 1.007, 9.033], [10.715, 2.681, 2.346], [1.646, 1.033, 3.773], [2.785, 8.121, 1.689], [4.769, 0.36, 7.938], [8.072, 3.911, 1.733], [10.627, 6.153, 3.571], [1.516, 2.603, 0.363], [8.546, 1.996, 5.759], [7.898, 1.471, 3.437], [5.356, 1.948, 2.827], [7.784, 4.068, 9.324], [8.577, 1.748, 8.3], [1.685, 6.269, 6.668], [5.914, 8.208, 8.185], [2.218, 1.533, 7.162], [5.992, 8.885, 2.003], [5.625, 3.829, 0.894], [10.204, 3.262, 9.805]], "Si": [[4.853, 3.359, 2.213], [10.252, 7.037, 10.518], [2.102, 4.906, 7.408], [6.727, 9.801, 4.974], [7.223, 2.722, 8.613], [10.21, 9.127, 7.017], [2.229, 3.925, 1.023], [9.769, 1.77, 9.447], [9.478, 3.259, 5.672], [3.941, 4.75, 9.64], [7.03, 7.78, 1.548], [7.262, 0.613, 10.474]]}}, "structure_relaxed_by_dft": {"cubic_cell_side_angstrom": 10.903, "positions_angstrom": {"Hf": [[0.228, 4.205, 3.537], [9.383, 7.754, 4.171], [8.777, 1.946, 1.886], [1.534, 10.682, 7.856], [5.227, 10.786, 1.974], [6.596, 6.905, 6.492], [6.99, 5.1, 0.139], [1.187, 1.049, 1.859], [7.376, 4.842, 3.531], [2.173, 2.194, 5.183], [3.741, 5.186, 4.761], [10.168, 9.303, 1.386], [4.543, 9.568, 8.832], [1.99, 7.55, 8.207], [1.439, 7.075, 2.607], [7.72, 8.27, 9.112], [4.315, 2.159, 7.429], [2.816, 9.53, 0.362], [6.433, 1.729, 4.777], [9.724, 4.915, 8.665]], "Mg": [[1.503, 2.586, 9.257], [8.683, 0.338, 6.694]], "O": [[0.428, 8.872, 8.196], [6.216, 2.839, 7.344], [0.271, 7.389, 0.838], [8.523, 8.172, 2.08], [10.671, 10.597, 6.534], [9.161, 4.057, 4.227], [8.866, 1.1, 10.648], [10.051, 0.293, 2.016], [6.848, 0.093, 6.053], [4.951, 4.621, 3.241], [4.771, 10.051, 10.825], [8.729, 9.361, 7.625], [5.43, 5.295, 9.713], [8.134, 6.614, 7.993], [7.111, 10.157, 9.628], [6.473, 1.846, 9.743], [9.265, 4.254, 6.887], [3.065, 3.953, 6.487], [0.941, 10.233, 0.698], [2.172, 3.919, 4.155], [2.574, 10.701, 9.491], [1.305, 4.973, 1.878], [6.595, 3.694, 4.836], [6.953, 0.616, 1.118], [0.901, 4.128, 8.126], [0.155, 2.993, 5.36], [5.779, 10.62, 3.914], [3.156, 8.13, 9.725], [5.067, 5.834, 6.102], [6.792, 6.202, 2.023], [9.474, 8.483, 10.354], [0.083, 8.644, 3.093], [7.808, 6.467, 4.744], [2.733, 6.621, 4.025], [3.613, 3.22, 9.082], [2.888, 9.156, 7.364], [4.253, 1.948, 5.402], [3.202, 0.173, 1.722], [2.998, 4.922, 0.024], [9.138, 5.817, 10.577], [6.973, 7.376, 10.842], [10.256, 7.928, 5.931], [0.182, 6.514, 9.185], [3.253, 3.111, 1.943], [8.215, 9.356, 4.553], [3.086, 5.657, 8.516], [5.96, 8.457, 5.498], [0.183, 0.988, 9.007], [10.69, 2.681, 2.322], [1.615, 1.015, 3.768], [2.782, 8.109, 1.695], [4.749, 0.369, 7.933], [8.046, 3.904, 1.704], [10.592, 6.139, 3.572], [1.507, 2.611, 0.341], [8.513, 1.981, 5.742], [7.867, 1.488, 3.428], [5.336, 1.942, 2.821], [7.772, 4.062, 9.289], [8.565, 1.736, 8.263], [1.691, 6.254, 6.637], [5.92, 8.171, 8.147], [2.213, 1.544, 7.158], [5.96, 8.868, 2.005], [5.605, 3.814, 0.871], [10.169, 3.251, 9.776]], "Si": [[4.837, 3.35, 2.195], [10.24, 7.018, 10.502], [2.099, 4.892, 7.388], [6.698, 9.77, 4.974], [7.216, 2.714, 8.574], [10.203, 9.102, 7.008], [2.216, 3.93, 1.013], [9.753, 1.756, 9.413], [9.442, 3.248, 5.645], [3.942, 4.75, 9.624], [6.999, 7.765, 1.553], [7.233, 0.601, 10.442]]}}, "run_times": ["melt and quench on the learned potential PET-MAD-S 1.6 (with VASP's single points, to correct its pressure), 6 runs (100 to 103 atoms): 5,166 to 7,482 s each on 4 vCPUs (AMD EPYC).", "r²SCAN+rVV10 relaxation in VASP, 6 runs (100 to 103 atoms): 341 to 962 s each on 16 vCPUs (AMD EPYC, Intel Xeon).", "r²SCAN response to a field in VASP, 4 runs (100 to 103 atoms): 939 to 3,522 s each on 16 vCPUs (AMD EPYC, Intel Xeon).", "r²SCAN+rVV10 force constants in VASP, 4 runs (100 to 103 atoms): 435 to 1,036 s each on 16 vCPUs (AMD EPYC, Intel Xeon).", "r²SCAN+rVV10 elastic constants in VASP, 6 runs (100 to 103 atoms): 742 to 2,308 s each on 16 vCPUs (AMD EPYC, Intel Xeon).", "HSE06 levels in VASP, 4 runs (100 to 103 atoms): 168 to 272 s each on 16 vCPUs (AMD EPYC).", "r²SCAN optical spectrum in VASP, 4 runs (100 to 103 atoms): 667 to 749 s each on 16 vCPUs (AMD EPYC, Intel Xeon)."]}